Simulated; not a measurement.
{"formula": "Y6CuBi2", "space_group": "P-62m", "property": "electric field gradients and quadrupole couplings", "method": {"name": "r²SCAN+rVV10", "program": "dft", "known_error": "In our tests on 74 crystals, none a known magnet or with a U, 83 quadrupole couplings lay typically 10% from the measured ones, but small ones can be far off, and in four salts with nearly degenerate d orbitals Fe's Mössbauer splittings were mostly 1.6 to 3 times too large."}, "notes": ["The gradients are for atoms at rest. Vzz is the tensor's principal value of largest size. A coupling is the size of eQVzz/h, for the isotope's tabulated quadrupole moment Q (Stone, IAEA, INDC(NDS)-0833, 2021, and for Bi arXiv:2503.19488). A site's number counts its element's sites in the structure's order. The gradients are calculated with harder PAW data than usual, which can change the gradients at elements other than Bi by about a tenth.", "Spin–orbit coupling is left out, which can move the gradients at and beside Bi. In our tests it moved some heavy elements' by next to nothing, and Bi's in Bi₂Se₃ by over half.", "The gradients are those of the magnetic state, whose order, uneven filling of the orbitals or slight distortion can give a site a gradient or an asymmetry that the structure's symmetry forbids. Where it makes a site's atoms differ, the largest is given. An NQR line leaves out the hyperfine field of that order, which would split it.", "The remaining notes are on the crystal's structure and ground state.", "r²SCAN+rVV10 can give a metal moments that are too large, or that the real one lacks, and can choose the wrong order."], "caution": "Some of these results are doubtful; see the notes after them.", "values": {"sites": {"Y1": {"Vzz_1e21_V_per_m2": -2.62, "asymmetry": 0.55}, "Y2": {"Vzz_1e21_V_per_m2": 2.95, "asymmetry": 0.29}, "Cu": {"Vzz_1e21_V_per_m2": 2.77, "asymmetry": 0.0, "isotope": "63Cu", "quadrupole_coupling_size_MHz": 14.7, "highest_NQR_line_MHz": 7.36}, "Bi": {"Vzz_1e21_V_per_m2": -6.09, "asymmetry": 0.0, "Vzz_axis": "along c", "isotope": "209Bi", "quadrupole_coupling_size_MHz": 62.2, "highest_NQR_line_MHz": 10.4}}}, "structure": {"cell": {"a": 8.367, "c": 4.17}, "sites": [["Y", "3f", 0.4051, 0, 0], ["Y", "3g", 0.7621, 0, 0.5], ["Cu", "1a", 0, 0, 0], ["Bi", "2d", "1/3", "2/3", 0.5]], "relaxed_in": "r²SCAN+rVV10", "starting_structure": "a calculated one from the Alexandria database"}, "ground_state": {"method": "r²SCAN+rVV10", "program": "dft", "energy_above_hull_meV_per_atom": 0, "magnetic_order": "ferromagnetic"}, "notes_on_the_results": {"notes": ["By Löwdin's projections, Bi's p orbital along the axis of Vzz holds 1.31 electrons, and the two across it 1.30 each on average. These counts move charge from anions to cations, so they compare only between sites with like neighbours, and to about 0.03 electron. In our tests an imbalance of under 0.2 electron followed the gradient poorly.", "At Y1, Y2 and Cu, a coarser mesh of k-points may change the gradient by up to a quarter, or by 0.04 × 10²¹ V/m² where it is small."]}, "run_times": {"this_property": ["r²SCAN+rVV10 single point with electric field gradients, 2 runs (9 atoms, spin-polarised, 800 eV cutoff): 6.3 min (960 k-points) and 8.7 min (2,000 k-points) on 16 vCPUs (Intel Xeon).", "r²SCAN+rVV10 single point (9 atoms, 432 k-points, spin-polarised): 77 s on 16 vCPUs (Intel Xeon).", "Together these used 4.3 vCPU-hours."]}}